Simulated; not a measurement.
{"formula": "FeSb2S4", "space_group": "Pnma", "property": "sound speeds, the Debye temperature, and rough estimates of the thermal conductivity", "method": {"name": "Christoffel's equation for sound, starting from the crystal as relaxed in r²SCAN+D4", "program": "dft", "run_in": "r²SCAN+D4", "by_quantity": ["Debye temperature, longitudinal speed of sound, transverse speed of sound: r²SCAN+D4, from the elastic constants"], "in_general": "The elastic constants, from strained cells in the ground state's own method, give the speeds and the Debye temperature. Cahill's model gives the conductivity of a glass, and Slack's formula a rough one for the crystal, with no scattering calculated and the anharmonicity guessed from Poisson's ratio. In our test on 51 measured crystals, with r²SCAN's elastic constants, Slack's was typically off by a factor of 2.6, either way. The ground state's own program gives the stresses. Our own scripts fit the elastic constants to them, and apply the published formulas."}, "values": {"longitudinal_sound_speed_of_a_polycrystal_in_km/s": 3.91, "shear_sound_speed_of_a_polycrystal_in_km/s": 2.29, "Debye_mean_of_the_sound_speeds_in_km/s": 2.49, "highest_sound_speed_in_any_direction_in_km/s": 4.75, "lowest_sound_speed_in_any_direction_in_km/s": 1.85, "acoustic_impedance_of_a_polycrystal_in_MRayl": 18.3, "Debye_temperature_from_the_elastic_constants_in_K": 266, "least_lattice_thermal_conductivity_at_300_K_by_Cahill's_model_in_W/(m_K)": 0.58, "lattice_thermal_conductivity_at_300_K_by_Slack's_formula_in_W/(m_K)": 1.8}, "structure": {"cell": {"a": 11.47, "b": 3.744, "c": 14.148}, "sites": [["Fe", "4c", 0.1827, 0.25, 0.1667], ["Sb", "4c", 0.038, 0.25, 0.6149], ["Sb", "4c", 0.3581, 0.25, 0.4363], ["S", "4c", 0.0757, 0.25, 0.3104], ["S", "4c", 0.1992, 0.25, 0.727], ["S", "4c", 0.2718, 0.25, 0.0076], ["S", "4c", 0.4511, 0.25, 0.5958]], "relaxed_in": "r²SCAN+D4", "starting_structure": "a measured one from the Crystallography Open Database"}, "notes_on_the_results": {"notes": ["Sound, from the elastic constants by the DFT code's r²SCAN+D4: in a polycrystal 3.91 km/s lengthwise and 2.29 in shear, from a bulk modulus of 38.9 GPa, a shear modulus of 24.4 GPa and a density of 4.67 g/cm³. Its acoustic impedance is 18.3 MRayl.", "The three waves' speeds in km/s are 3.57, 2.85 and 2.12 along a; 4.75, 2.85 and 2.36 along b; 3.19, 2.36 and 2.12 along c. Over all directions they range from 1.85 to 4.75.", "Debye temperature: 266 K, from a mean speed of 2.49 km/s, which is over the single crystal's directions and weights the slowest waves most.", "Cahill's model gives 0.58 W/(m K) at 300 K for the conductivity that its lattice would have as a glass, which is roughly the least that it could have.", "Slack's formula gives 1.8 W/(m K) at 300 K, for 28 atoms in the primitive cell and a Grüneisen parameter of 1.45, which is only guessed from Poisson's ratio, 0.24. No scattering of phonons was calculated.", "A scan of these strained cells with the program dftd4 found no sharp step in D4."]}, "run_times": {"this_calculation": ["r²SCAN+D4 relaxation in a fixed cell for the elastic constants, 9 runs (56 atoms, 54 k-points, spin-polarised): from 88 s (2 steps) to 14 min (6 steps) on 16 vCPUs, summing to 57 min.", "r²SCAN+D4 single point for the elastic constants (56 atoms, 54 k-points, spin-polarised): 60 s on 16 vCPUs (AMD EPYC).", "dftd4, D4 dispersion coefficients under strain (56 atoms): 2 s on 4 vCPUs (Intel Xeon).", "Together these used 15 vCPU-hours."]}}